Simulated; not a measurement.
{"formula": "NaGeNbO5", "space_group": "P2_1/c", "property": "dielectric response", "method": {"name": "r²SCAN perturbation theory, at 0 K", "program": "dft", "known_error": "In our tests against measurements, in r²SCAN, electronic permittivities under 5, in transition metals' compounds, were typically 10% off (4 crystals), and static ones under 20 were 4% off (85, mostly measured at room temperature)."}, "notes": ["The indices and the reflectance, at normal incidence, hold well below the gap and above the vibrations, and the polarisability is by Clausius and Mossotti's relation. A single permittivity is a mean over directions, and the single index and the reflectance follow from the mean electronic permittivity. The principal indices are listed lowest first, and the birefringence is their spread.", "Tensors have x along a and y in the plane of a and b, and a Born tensor is that of the atom at its site's listed position, with a row for each direction of the field. An element's sites are numbered in the structure's order.", "The listed frequencies are harmonic, at Γ and transverse, with each degenerate set given once. Stability away from Γ wasn't calculated.", "The remaining notes are on the crystal's structure and ground state.", "In a wide-gap oxide of Ti, V, Nb, Ta, Mo or W, the gap in r²SCAN is typically 0 to 15% below the measured edge of absorption, by our tests."], "structure": {"cell": {"a": 6.793, "b": 8.91, "c": 7.529, "beta": 115.27}, "sites": [["Na", "4e", 0.2406, 0.0813, 0.2056], ["Ge", "4e", 0.2458, 0.0634, 0.7478], ["Nb", "4e", 0.2596, 0.7389, 0.9797], ["O", "4e", 0.0459, 0.1805, 0.5816], ["O", "4e", 0.1517, 0.5494, 0.3862], ["O", "4e", 0.2533, 0.6784, 0.7475], ["O", "4e", 0.3619, 0.5467, 0.125], ["O", "4e", 0.4367, 0.189, 0.9094]], "relaxed_in": "r²SCAN", "starting_structure": "a measured one from the Crystallography Open Database"}, "values": {"static_permittivity": 15.1, "electronic_permittivity": 3.78, "ionic_permittivity": 11.3, "refractive_index": 1.94, "principal_refractive_indices": [1.902, 1.925, 2.002], "birefringence": 0.099, "reflectance_below_the_gap": 0.103, "electronic_polarisability_Å3_per_formula_unit": 11.8, "static_permittivity_tensor": [[14.5, 0, 0.1], [0, 12.6, 0], [0.1, 0, 18.2]], "electronic_permittivity_tensor": [[3.62, 0, -0.04], [0, 3.71, 0], [-0.04, 0, 4.0]], "born_charges_e": [{"site": "Na", "mean": 1.14, "tensor": [[1.22, 0.03, 0.02], [-0.01, 1.15, 0.03], [0.07, -0.08, 1.06]]}, {"site": "Ge", "mean": 3.9, "tensor": [[3.58, 0, 1.14], [-0.02, 4.33, 0.02], [-0.15, 0.18, 3.79]]}, {"site": "Nb", "mean": 6.55, "tensor": [[6.22, 0.89, -0.89], [1.3, 5.91, -0.38], [0.36, 0.04, 7.5]]}, {"site": "O1", "mean": -2.33, "tensor": [[-3.32, 0.96, -1.02], [1.2, -1.92, 0.51], [-0.98, 0.46, -1.76]]}, {"site": "O2", "mean": -2.15, "tensor": [[-1.48, 0.3, 0.18], [0.05, -3.14, -0.86], [0.12, -1.03, -1.83]]}, {"site": "O3", "mean": -2.5, "tensor": [[-1.67, 0.08, 1.6], [0.03, -1.23, -0.13], [1.53, -0.21, -4.59]]}, {"site": "O4", "mean": -2.2, "tensor": [[-1.52, -0.4, 0.23], [-0.26, -2.99, 1.22], [0.26, 1.29, -2.1]]}, {"site": "O5", "mean": -2.4, "tensor": [[-3.03, -1.06, -1.27], [-1.29, -2.11, -0.78], [-1.2, -0.69, -2.07]]}], "infrared_active_frequencies_cm-1": [90, 102, 126, 130, 140, 144, 166, 167, 182, 195, 197, 213, 221, 226, 237, 239, 247, 258, 262, 265, 282, 291, 309, 320, 344, 348, 371, 403, 424, 436, 451, 471, 482, 483, 489, 650, 686, 699, 737, 741, 765, 844, 860, 910, 938], "permittivity_that_each_adds": [0.0, 0.87, 0.08, 0.05, 0.0, 0.0, 0.55, 0.77, 0.04, 0.86, 0.0, 0.62, 0.29, 0.0, 0.79, 0.9, 0.15, 0.15, 0.24, 0.24, 0.22, 0.91, 0.14, 0.04, 0.13, 0.16, 0.45, 0.35, 0.0, 0.21, 0.03, 0.02, 0.14, 0.0, 0.05, 0.83, 0.34, 0.43, 0.04, 0.21, 0.0, 0.0, 0.0, 0.0, 0.0], "other_optical_frequencies_cm-1": [70, 72, 91, 104, 104, 121, 127, 136, 139, 146, 169, 170, 179, 191, 200, 207, 208, 214, 226, 236, 236, 283, 300, 308, 308, 324, 346, 365, 373, 396, 417, 425, 437, 451, 458, 479, 500, 508, 646, 701, 715, 732, 739, 743, 772, 867, 896, 944], "highest_polar_longitudinal_frequency_cm-1": 939}, "ground_state": {"method": "r²SCAN", "program": "dft", "energy_above_hull_meV_per_atom": 0, "magnetic_order": "none"}, "notes_on_the_results": {"notes": ["Of the 11.3 that the ions add to the mean permittivity, 0.91 comes from the vibration at 291 cm⁻¹ (kinetic energy 75% O and 21% Nb). The lowest vibration that adds 0.1 or more is at 102 cm⁻¹ (78% Na and 12% Nb), and adds 0.87. The polar vibrations' mean frequency, weighted by what each adds and taken over inverse squares, is 211 cm⁻¹.", "The lowest optical vibration's kinetic energy is 67% O and 24% Ge, and the highest one's 93% O.", "The structure's symmetry forbids piezoelectricity."]}, "run_times": {"this_property": ["r²SCAN DFPT Γ-point phonons, permittivity and Born charges with their ground state (32 atoms, 24 k-points, further k-points of its own for the field's response): 70 s on 16 vCPUs (AMD EPYC)."]}}